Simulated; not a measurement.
{"formula": "Ba2GdInTe5", "space_group": "Cmc2_1", "property": "the gap and the moments in HISS, a hybrid with two range separations", "method": {"name": "a middle-range hybrid, starting from the crystal as relaxed in r²SCAN+rVV10", "program": "dft", "run_in": "HISS", "in_general": "HISS has exact exchange only at middle range (Lucero et al., 2012). Spin–orbit coupling and zero-point motion are left out. Allowing for those, in our tests it usually beat HSE06 in main-group semiconductors above 1.5 eV (tetrahedral ones mostly within 0.3), copper and silver halides, and wide-gap ionic crystals, though there it stays too narrow. Narrower gaps were too wide, and transition-metal oxides' by up to 3 eV. The DFT code gives the levels and the moments, and our own scripts find the band edges among them.", "caveats": ["Spin–orbit coupling, which is left out, may narrow this gap. In our tests on 257 tellurides, pooled over methods from PBE and r²SCAN to hybrids and G₀W₀, it took 0.2 eV off the gap in the median, and up to 0.6.", "The authors of HISS fitted its three parameters partly to the band gaps of a small set of solids, and this crystal may have been among them."]}, "notes": ["The DFT code calculated the crystal as relaxed in r²SCAN+rVV10, with no atom moved and in its magnetic order, in HISS, which has exact exchange only at middle range, on PBE: at most 36%, where two electrons are 0.8 Å apart, and none where they meet or are far apart."], "values": {"band_gap_by_HISS_in_eV": 1.64, "excess_of_the_least_direct_gap_over_the_band_gap_by_HISS_in_eV": 0}, "structure": {"cell": {"a": 4.56, "b": 20.265, "c": 14.185}, "sites": [["Ba", "4a", 0, 0.1189, 0], ["Ba", "4a", 0, 0.1298, 0.3659], ["Gd", "4a", 0, 0.2085, 0.6645], ["In", "4a", 0, 0.4438, 0.2485], ["Te", "4a", 0, 0.048, 0.6315], ["Te", "4a", 0, 0.2925, 0.0196], ["Te", "4a", 0, 0.3102, 0.319], ["Te", "4a", 0, 0.3569, 0.6808], ["Te", "4a", 0, 0.4958, 0.9207]], "relaxed_in": "r²SCAN+rVV10", "starting_structure": "a measured one from the Crystallography Open Database"}, "notes_on_the_results": {"notes": ["Band gap (HISS): 1.64 eV, direct. That is in the zone of the magnetic cell, which is twice as large as the crystal's primitive cell and folds its bands. Spin–orbit coupling, which is left out, may narrow this gap. In our tests on 257 tellurides, pooled over methods from PBE and r²SCAN to hybrids and G₀W₀, it took 0.2 eV off the gap in the median, and up to 0.6. r²SCAN+rVV10's own gap is 1.05 eV, and direct.", "Moments in HISS: Gd 7.04 (7.02 before) μB, with a net moment of 0.00 μB per formula unit."]}, "run_times": {"this_calculation": ["HISS single point with band energies (36 atoms, 4 k-points, bands at 1 k-point, spin-polarised): 17 min on 32 vCPUs (AMD EPYC)."]}}